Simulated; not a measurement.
{"formula": "BaSn2O3", "space_group": "C2/c", "property": "band gap under pressure", "method": {"name": "r²SCAN, from cells of slightly less and more volume with the shape and atoms relaxed, at 0 K", "program": "dft", "known_error": "In our tests of r²SCAN on nine mostly stiff crystals without moments, the gap's dE/d ln V was on average 1.0 eV from the measured one and its dE/dP 7 meV per GPa, though a soft crystal's error per GPa can be many times that."}, "notes": ["The slopes leave out spin–orbit coupling, which can change them.", "The remaining notes are on the crystal's structure and ground state.", "The gap in r²SCAN is typically 20 to 30% too narrow, by our tests."], "structure": {"cell": {"a": 5.691, "b": 10.82, "c": 8.151, "beta": 90.76}, "sites": [["Ba", "4e", 0, 0.0126, 0.25], ["Sn", "8f", 0.0064, 0.3239, 0.5066], ["O", "4e", 0, 0.6282, 0.25], ["O", "8f", 0.1342, 0.1419, 0.5191]], "relaxed_in": "r²SCAN", "starting_structure": "a calculated one from the Open Quantum Materials Database"}, "values": {"gap_slope_with_pressure_meV_per_GPa": -35.3, "gap_slope_with_log_volume_eV": 1.49, "least_direct_gap_slope_with_log_volume_eV": 1.67, "hydrostatic_bulk_modulus_GPa": 42.4}, "ground_state": {"method": "r²SCAN", "program": "dft", "energy_above_hull_meV_per_atom": 83, "band_gap_eV": 1.38, "band_gap_with_spin_orbit_eV": 1.37, "magnetic_order": "none"}, "notes_on_the_results": {"notes": ["With 2% less and more volume (steps of 0.02 in ln V), and the shape and atoms relaxed, the pressure changes by +0.89 and −0.80 GPa, which is a bulk modulus of 42.4 GPa. Each 1% of volume changes a by 0.40%, b by 0.25% and c by 0.35%, and the angles too.", "The r²SCAN gap changes by −29 meV when squeezed and by +30 meV when stretched, so dE/d ln V is 1.49 eV and dE/dP is −35.3 meV per GPa.", "The least direct gap changes by −33 meV when squeezed and by +34 meV when stretched, so its dE/d ln V is 1.67 eV and its dE/dP is −39.4 meV per GPa."]}, "run_times": {"this_property": ["r²SCAN relaxation in a fixed cell, 9 runs (12 atoms, 180 k-points): from 7 s (1 step) to 34 s (3 steps) on 16 vCPUs (AMD EPYC), summing to 3.0 min.", "r²SCAN single point with band energies, 3 runs (12 atoms, 45 k-points): from 7 s to 10 s (both of those: bands at 64 k-points) on 16 vCPUs (Intel Xeon), summing to 25 s.", "Together these used 54 vCPU-minutes."]}}